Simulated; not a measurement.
{"formula": "YbAcON", "space_group": "Pca2_1", "property": "effective masses", "method": {"name": "r²SCAN without spin–orbit coupling or phonons, as the bare bands' conductivity masses, averaged over each edge's carriers at 300 K", "program": "The DFT code and BoltzTraP2 26.3.1"}, "notes": ["A carrier's mass is the harmonic mean over directions.", "The distance to the next band is the least at one k-point, among the states within 0.1 eV of the edge.", "Spin–orbit coupling on its heavy atoms can change the masses markedly.", "Values are capped at 50 mₑ. A heavier mass is only rough, and the interpolation's noise can make it far too light.", "r²SCAN puts ytterbium's filled 4f states too high, so the holes here may be theirs where a real crystal's aren't.", "The remaining notes are on the crystal's structure and ground state.", "r²SCAN binds trivalent Yb too weakly, by about 0.6 eV for each Yb atom beyond its usual error, and divalent YbCl₂ by 0.4, in our tests against measurement.", "r²SCAN puts ytterbium's filled 4f states too high, so the real gap may be much wider than r²SCAN's.", "With spin–orbit coupling a gap in r²SCAN is usually too narrow, so it needn't be nearer the real one than the gap without."], "caution": "Some of these results are doubtful; see the notes after them.", "structure": {"cell": {"a": 6.641, "b": 8.426, "c": 5.823}, "sites": [["Yb", "4a", 0.0777, 0.112, 0], ["Ac", "4a", 0.0587, 0.6421, 0.0045], ["O", "4a", 0.1032, 0.0961, 0.6206], ["N", "4a", 0.0652, 0.6424, 0.5512]], "relaxed_in": "r²SCAN", "starting_structure": "a calculated one from the Open Quantum Materials Database"}, "values": {"electron_mass_mₑ": 1.1, "electron_masses_by_direction_mₑ": {"along c": 0.84, "along a": 1.1, "along b": 1.5}, "electron_density_of_states_mass_mₑ": 1.4, "effective_density_of_conduction_states_at_300_K_per_cm3": 4.1e+19, "conduction_bottom_at": "Γ", "distance_to_the_next_conduction_band_eV": 0.0, "hole_mass_mₑ": "over 50", "hole_masses_by_direction_mₑ": {"along c": 42, "along a": "over 50", "along b": "over 50"}, "hole_density_of_states_mass_mₑ": 46, "effective_density_of_valence_states_at_300_K_per_cm3": 7.9e+21, "valence_top_at": "Γ", "distance_to_the_next_valence_band_eV": 0.0}, "ground_state": {"method": "r²SCAN", "program": "dft", "energy_above_hull_meV_per_atom": 111, "magnetic_order": "none"}, "notes_on_the_results": {"notes": ["Holes, whose edge lies at Γ: 42.5 mₑ along c, 170 along a and 570 along b, with a harmonic mean of 96. Their density-of-states mass, with all bands and valleys, is 46.2 mₑ. Two bands meet at the edge, to within 5 meV.", "The gap of these bands, 0.17 eV, is well under HSE06's, 0.85, so their edges may be other states than the real ones, or have other shapes.", "The remaining notes are on the crystal's structure and ground state.", "One compound that might be among its lowest competing phases, YbAc₉ (structure by analogy, space group Amm2, with 20 atoms in its primitive cell), went uncalculated, so the energy above the hull may be too low.", "Spin–orbit coupling takes the ground state's density of states at the Fermi level from 0.00 to 1.39 per eV per atom."], "on_the_method": {"known_error": "We have no test on bands as narrow as its holes', whose masses depend strongly on the functional, and whose real carriers often hop as small polarons."}}, "run_times": {"this_property": ["r²SCAN single point with band energies, 6 runs (16 atoms, 72 k-points): from 28 s (bands at 39 k-points) to 3.8 min (bands at 320 k-points) on 16 vCPUs, summing to 14 min.", "r²SCAN single point with band energies (16 atoms, 72 k-points, bands at 1 k-point): 4.9 min on 4 vCPUs (Intel Xeon).", "BoltzTraP2, band interpolation and Boltzmann transport (16 atoms, 31 bands, 438 irreducible k-points): 23 s on 4 vCPUs (AMD EPYC).", "Together these used 4.1 vCPU-hours."]}}